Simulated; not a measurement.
{"formula": "BaSiAs3", "space_group": "P1", "property": "relaxed structure and formation energy", "method": {"name": "r²SCAN+rVV10", "program": "dft"}, "notes": ["The hull is built from a list of measured and predicted phases of these elements, in the same method. Most of those were relaxed by a learned potential and then loosely by DFT, which in a few left the potential's cell as it was.", "The states at the Fermi level are averaged over about 0.1 eV.", "A label such as Ba1 counts that element's sites, in the structure's order.", "The formation energy is relative to bcc Ba, diamond Si and grey As.", "Our list of phases has no other structure of this formula, so none was compared."], "structure": {"cell": {"a": 6.516, "b": 6.737, "c": 7.071, "alpha": 82.54, "beta": 64.52, "gamma": 78.77}, "sites": [["Ba", "1a", 0, 0, 0], ["Ba", "1a", 0.2653, 0.3905, 0.3919], ["Si", "1a", 0.5623, 0.2875, 0.8038], ["Si", "1a", 0.6435, 0.7867, 0.7746], ["As", "1a", 0.2172, 0.5178, 0.8771], ["As", "1a", 0.4182, 0.7632, 0.5869], ["As", "1a", 0.4776, 0.0112, 0.0455], ["As", "1a", 0.7395, 0.4763, 0.9341], ["As", "1a", 0.782, 0.2214, 0.4474], ["As", "1a", 0.9717, 0.8887, 0.5025]], "relaxed_in": "r²SCAN+rVV10", "before_relaxation": {"source": "a calculated one from the Alexandria database", "space_group": "P1", "cell": {"a": 6.592, "b": 6.838, "c": 7.191, "alpha": 82.42, "beta": 64.98, "gamma": 78.54}, "sites": [["Ba", "1a", 0, 0, 0], ["Ba", "1a", 0.2753, 0.3944, 0.3861], ["Si", "1a", 0.5687, 0.2947, 0.7945], ["Si", "1a", 0.6419, 0.7944, 0.7684], ["As", "1a", 0.2213, 0.5229, 0.8677], ["As", "1a", 0.4123, 0.7732, 0.584], ["As", "1a", 0.4808, 0.0204, 0.0358], ["As", "1a", 0.7399, 0.4839, 0.9295], ["As", "1a", 0.792, 0.2302, 0.4415], ["As", "1a", 0.972, 0.8931, 0.5022]]}}, "values": {"formation_energy_eV_per_atom": -0.572, "energy_above_hull_meV_per_atom": 101, "cohesive_energy_eV_per_atom": 3.82, "band_gap_eV": 0.0, "states_at_fermi_level_per_eV_per_atom": 0.18, "unenhanced_sommerfeld_coefficient_mJ_per_K2_per_mol_of_atoms": 0.43, "density_g_per_cm3": 4.72, "volume_Å3_per_atom": 27.45, "magnetic_order": "none", "dimensions_of_bonding": 3, "is_polar": true, "nearest_neighbours_Å": {"Si–As": 2.33, "Ba–As": 3.27}, "neighbours": {"Ba1": "9 As at 3.27 to 3.87 Å and 3 Si (1 at 3.79, 1 at 3.83 and 1 at 3.88 Å) [1 more As at 4.36 Å]", "Ba2": "9 As at 3.40 to 3.91 Å and 1 Si at 3.85 Å [1 more As at 4.03 Å]", "Si1 and Si2": "4 As at 2.33 to 2.40 Å [SiAs₄ tetrahedron, angles 97 to 118°]", "As1": "1 Si at 2.36 Å, 1 As at 2.51 Å (Si–As–As 92°) and 4 Ba at 3.35 to 3.87 Å", "As2": "1 Si at 2.40 Å, 1 As at 2.51 Å (Si–As–As 87°) and 2 Ba at 3.34 and 3.50 Å", "As3": "2 Si at 2.33 and 2.34 Å (91° apart) and 3 Ba (1 at 3.27, 1 at 3.28 and 1 at 3.43 Å)", "As4": "2 Si at 2.35 and 2.36 Å (95° apart) and 3 Ba (1 at 3.40, 1 at 3.46 and 1 at 3.91 Å)", "As5 and As6": "1 Si at 2.33 to 2.35 Å, 1 As at 2.41 Å (Si–As–As 95 to 97°) and 3 Ba at 3.28 to 3.78 Å"}, "shortest_distances_of_other_pairs_Å": {"Si–Si": 3.33}, "lowest_mixture_of_other_formulas": [{"formula": "Ba2SiAs4", "space_group": "I-42d", "share_of_atoms": 0.7, "formation_energy_eV_per_atom": -0.917, "structure_is_from": "our own calculations"}, {"formula": "SiAs2", "space_group": "Pbam", "share_of_atoms": 0.3, "formation_energy_eV_per_atom": -0.104, "structure_is_from": "the Materials Project"}], "energy_above_that_mixture_meV_per_atom": 101}, "notes_on_the_results": {"notes": ["DFT reaches this structure both by itself and after a learned potential has taken the relaxation's first steps. No distortion of lower symmetry was looked for, except any that an order of spins or orbitals brings, so the crystal may be unstable against one.", "Through its 9 As, Ba1 shares faces with 3 Ba, edges with 2 Ba and 4 Si, and corners with 6 Ba and 4 Si. Through its 9 As, Ba2 shares faces with 3 Ba and 1 Si, edges with 2 Ba and 3 Si, and corners with 6 Ba and 3 Si. Through its 4 As, Si1 shares a face with 1 Ba, edges with 4 Ba, and corners with 2 Ba and 2 Si (Si–As–Si 91 to 95°). Through its 4 As, Si2 shares edges with 3 Ba, and corners with 5 Ba and 2 Si (Si–As–Si 91 to 95°).", "No moments survive from a start with parallel spins.", "Its electrons could fill whole bands, but these overlap the next by at least 1.41 eV."], "on_the_method": {"known_error": "On compounds with a large volume per atom in our tests, it missed measured formation enthalpies by 0.06 eV per atom and volumes by 1.7% on average. Its competing phases and elements may have used any of our builds. Put on one zero, their energies agreed within 0.13 meV per atom in nine of ten, but about one magnetic run in fifty ended in another state."}}, "run_times": {"relaxation_and_ground_state": ["The learned potential PET-MAD, first guess at the structure, which DFT may not use (10 atoms): 15 s on 4 vCPUs (AMD EPYC).", "r²SCAN+rVV10 single point, 5 runs (10 atoms): from 10 s (36 k-points, spin-polarised) to 20 s (336 k-points) on 16 vCPUs (AMD EPYC), summing to 65 s.", "r²SCAN+rVV10 relaxation, 4 runs (10 atoms): from 15 s (60 k-points, 8 steps) to 41 s (150 k-points, 9 steps) on 16 vCPUs (AMD EPYC), summing to 2.0 min.", "r²SCAN+rVV10 single point with band energies (10 atoms, 180 k-points, bands at 434 k-points): 30 s on 16 vCPUs (AMD EPYC).", "Together these used 59 vCPU-minutes."]}}